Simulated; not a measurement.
{"formula": "SrFeGa4", "space_group": "Pmma", "property": "electric field gradients and quadrupole couplings", "method": {"name": "r²SCAN", "program": "dft", "known_error": "In our tests on 74 crystals, none a known magnet or with a U, 83 quadrupole couplings lay typically 10% from the measured ones, but small ones can be far off, and in four salts with nearly degenerate d orbitals Fe's Mössbauer splittings were mostly 1.6 to 3 times too large."}, "notes": ["The gradients are for atoms at rest. Vzz is the tensor's principal value of largest size. A coupling is the size of eQVzz/h, for the isotope's tabulated quadrupole moment Q (Stone, IAEA, INDC(NDS)-0833, 2021). A site's number counts its element's sites in the structure's order.", "The gradients are those of the magnetic state, whose order, uneven filling of the orbitals or slight distortion can give a site a gradient or an asymmetry that the structure's symmetry forbids. Where it makes a site's atoms differ, the largest is given. An NQR line leaves out the hyperfine field of that order, which would split it.", "The remaining notes are on the crystal's structure and ground state.", "r²SCAN puts the magnetic metals Cr, Fe and Co too low in energy beside many of their compounds, so one that has been made can seem unstable, most of all where that element is among its competing phases.", "r²SCAN can give a metal moments that are too large, or that the real one lacks, and can choose the wrong order."], "caution": "Some of these results are doubtful; see the notes after them.", "structure": {"cell": {"a": 7.834, "b": 3.968, "c": 7.388}, "sites": [["Sr", "2e", 0.25, 0, 0.3887], ["Fe", "2e", 0.25, 0, 0.825], ["Ga", "2a", 0, 0, 0], ["Ga", "2f", 0.25, 0.5, 0.0536], ["Ga", "4j", 0.0691, 0.5, 0.7187]], "relaxed_in": "r²SCAN", "starting_structure": "a calculated one from the Alexandria database"}, "values": {"sites": {"Sr": {"Vzz_1e21_V_per_m2": 2.03, "asymmetry": 1.0, "isotope": "87Sr", "quadrupole_coupling_size_MHz": 15.0, "highest_NQR_line_MHz": 2.28}, "Fe": {"Vzz_1e21_V_per_m2": -4.36, "asymmetry": 0.53}, "Ga1": {"Vzz_1e21_V_per_m2": -14.4, "asymmetry": 0.08, "Vzz_axis": "towards a neighbouring Fe", "isotope": "69Ga", "quadrupole_coupling_size_MHz": 59.4, "highest_NQR_line_MHz": 29.7}, "Ga2": {"Vzz_1e21_V_per_m2": 5.19, "asymmetry": 0.25, "Vzz_axis": "along a", "isotope": "69Ga", "quadrupole_coupling_size_MHz": 21.5, "highest_NQR_line_MHz": 10.8}, "Ga3": {"Vzz_1e21_V_per_m2": 6.59, "asymmetry": 0.63, "Vzz_axis": "at 87° to its shortest bond (to Fe)", "isotope": "69Ga", "quadrupole_coupling_size_MHz": 27.3, "highest_NQR_line_MHz": 14.5}}}, "ground_state": {"method": "r²SCAN", "program": "dft", "energy_above_hull_meV_per_atom": 155, "magnetic_order": "antiferromagnetic"}, "notes_on_the_results": {"notes": ["By Löwdin's projections, Ga1's p orbital along the axis of Vzz holds 0.85 electrons, and the two across it 0.62 each on average; Ga2's p orbital along the axis of Vzz holds 0.62 electrons, and the two across it 0.75 each on average; Ga3's p orbital along the axis of Vzz holds 0.62 electrons, and the two across it 0.75 each on average. These counts move charge from anions to cations, so they compare only between sites with like neighbours, and to about 0.03 electron. In our tests such counts followed large changes of a gradient, but not always those of about 10%.", "At Sr and Fe, a coarser mesh of k-points may change the gradient by up to a quarter, or by 0.04 × 10²¹ V/m² where it is small.", "Where the asymmetry is near 1, Vzz's sign and axis say little."]}, "run_times": {"this_property": ["r²SCAN single point with electric field gradients, 2 runs (24 atoms, spin-polarised): 28 s (200 k-points) and 49 s (384 k-points) on 16 vCPUs (AMD EPYC).", "r²SCAN single point (24 atoms, 200 k-points, spin-polarised): 38 s on 16 vCPUs (AMD EPYC).", "Together these used 31 vCPU-minutes."]}}